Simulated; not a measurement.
{"property": "binding of a point defect to a dislocation", "host": "GaSb", "host_structure": "zinc-blende", "dislocation": "90° Shockley partial", "burgers_vector": "1/6⟨112⟩, 2.50 Å long", "line": "⟨110⟩", "glide_plane": "{111}", "core": "Sb core", "form": "glide set, with the double-period reconstruction", "defect": "Cd in place of Ga", "series": ["Substitutes for Ga, and its vacancy, at the 90° Shockley partial (Sb core; double period) in GaSb, by defect", "Cd in place of Ga at the dislocations of GaSb, by dislocation"], "definition": "The defect's energy in the perfect crystal less that at its best place found at the core, each over the same cell without it, so that a positive value means attraction. The defect is defined by the atoms added and removed, and may take any shape. The main value has the Fermi level at the middle of each method's own gap, and on each side the charge that HSE06 makes stable there, among those found. The cores' own bands keep their filling.", "cell": "A periodic cell of 576 atoms, 17.3 Å long along the line, has two straight dislocations of opposite sign, joined by a ribbon of intrinsic stacking fault. Each lies 21 Å from the nearest other, and the cell was strained to cancel its mean stress, except along the line. The two cores are chemically unlike, and can carry opposite charges, which shifts each one's electrostatic potential. One dislocation takes the defect.", "method": "Plane-wave PAW DFT in our DFT code, at 0 K, with no vibrations or spin–orbit coupling. Every run has a cutoff of 330 eV (the middle of its fade, and below the program's default for many elements), with our DFT code's larger frozen core for Sb, and Gaussian smearing of 0.01 eV. r²SCAN relaxed the structures, at its own lattice. The values in HSE06 and a dielectric-dependent r²SCAN hybrid (6.4% exact exchange, which is 1/ε∞ in r²SCAN) are single points on those. Each supercell's energy follows our DFT code's search for lower electronic states, magnetic ones included. The reference is a perfect supercell of 576 atoms with the same length along the line. Forces are under 0.02 eV/Å, at the k-point (¼, ¼, ¼). Charged cells have Kumagai and Oba's correction, with r²SCAN's static permittivity (a mean of 16.8), and the two cells are aligned by the potential at the atoms farthest from the cores. A charge counts only where our own test finds its carriers bound to the defect, and not spread through the cell or along a core. A carrier that only a hybrid's own relaxation would trap is missed.", "search": "At the core the learned potential PET-MAD made 65 relaxations, from unlike sites and from random leaps. At each charge of the main search another learned potential relaxed 45 starts. DFT relaxed 14 structures: the lowest of those and some sites picked for their strain or bonding, and at other charges its own lowest and some with a bond opened. The perfect crystal was searched likewise, with 3 in DFT.", "known_errors": "This kind of calculation missed its small check against measurements. In Si, r²SCAN binds neutral O 44% and neutral B 90% more strongly than measured, and neutral Au 53% more weakly, though measurements average over sites. A weaker check of sites, mostly against images of nitride alloys, passed with 9 of 10: in eight cases in GaN, AlN and diamond (four from one experiment) r²SCAN puts the solute on the observed side of the core, as its size alone would, and in GaN it picks the dislocation that gathers more Al, but not the one that gathers more Mg. Binding energies in other hosts, and the charge levels, are unchecked. In 15 repeats, a cell with 1.8 times the atoms changed r²SCAN's binding by 0.025 eV (3%) on average, and by up to 0.08 eV (20%) for a charged dopant in GaAs. In 5, a longer line changed it by 0.016 eV (1%) on average. In 29 random cases, two searches from different seeds, one twice as wide and neither with exchanges of atoms, gave main values within 0.05 eV in 25. For a vacancy and an interstitial in SiC they differed by 0.6 and 0.7 eV (19 and 66%). In 6 cases the energy at some charge differed by over 0.1 eV, so the other charges and the levels are less sure. On 67 bindings in 14 semiconductors, r²SCAN in VASP differed by 0.024 eV (2%) on average, and at most by 0.18 eV (43%), for Cu in InP. That leaves out five in which VASP ended in another spin state, and those in which it gave no value. In 58 tests of r²SCAN, PBEsol and RPBE on small cells, these settings gave forces within 0.5% of those at 600 eV with the default cores.", "doubts": ["A charged defect's binding here includes the electrostatic potential of a charged line, which depends on the distance to the other core, and in a real crystal on its screening.", "Some of these results are doubtful; see the notes after them."], "charge": {"at_the_core": -1, "in_the_perfect_crystal": -1}, "binding_energy_eV": {"r²SCAN": 0.6, "HSE06": 0.62, "dielectric-dependent r²SCAN hybrid": 0.62}, "agreement": "All find attraction. They span 0.02 eV, or 3% of their mean size.", "by_charge": {"+1": {"r²SCAN at the core": "leaves holes in a band", "r²SCAN in the perfect crystal": "leaves holes in a band"}, "0": {"r²SCAN at the core": "leaves holes in a band", "r²SCAN in the perfect crystal": "leaves holes in a band"}, "−1": {"r²SCAN at the core": "4 Sb at 2.79–2.84 Å, 0.0 μB", "r²SCAN in the perfect crystal": "4 Sb at 2.75 Å, 0.0 μB", "binding_eV": {"r²SCAN": 0.6, "HSE06": 0.62}}}, "charge_levels": {"about": "Transitions between the charges that count, in eV above the perfect crystal's valence edge, so with no shallow, hydrogen-like ones. HSE06 has only the charges that r²SCAN makes stable in or near its gap, at the core or in the crystal. The core's are given only within the window in which the clean core stays neutral, as judged by the clean array's bands and by opening a bond to trap two carriers. Here it's narrowed by a deeper trap, which separate runs found by relaxing a guest's charged form without the guest.", "r²SCAN": {"crystal's_gap": 0.42, "in_the_perfect_crystal": "none found", "window": [0.07, 0.2], "at_the_core": "none found", "binding_eV_with_the_Fermi_level_at_the_window's_ends": [0.6, 0.6]}, "HSE06": {"crystal's_gap": 0.78, "in_the_perfect_crystal": "none found", "window": [0.1, 0.42], "at_the_core": "none found", "binding_eV_with_the_Fermi_level_at_the_window's_ends": [0.62, 0.62]}}, "by_place": {"about": "r²SCAN's binding at each unlike place that it relaxed, with the charge −1 there and in the perfect crystal.", "columns": ["x from the core's middle (Å)", "y", "the clean site's volume (% over the crystal's)", "nearest atoms", "binding (eV)"], "rows": [[2.8, 3.6, 6.3, "4 Sb at 2.79–2.84 Å", 0.6], [-4.0, 0.3, 5.0, "4 Sb at 2.75–2.83 Å", 0.54], [-0.6, 0.3, 2.0, "4 Sb at 2.77–2.80 Å", 0.53], [1.1, 0.4, 2.3, "4 Sb at 2.76–2.80 Å", 0.52], [11.6, 10.9, 0.1, "4 Sb at 2.75–2.76 Å", 0.01, "between the dislocations"], [-2.2, -7.1, -3.6, "4 Sb at 2.71–2.74 Å", -0.12]]}, "structures_in_r²SCAN": {"about": "Of the main states. Atoms are given in Å from the guest, with z along the line, and at the core y normal to {111}. The crystal's nearest neighbours are 2.66 Å apart. A Löwdin charge depends on its basis, and suits only a comparison of the two places.", "clean_core": {"period_ang": 8.67, "in_8.67_ang_of_line": {"rings_of_3_4_5_or_7_atoms": {"5": 4, "7": 8}, "atoms_without_their_four_usual_neighbours": {"Sb bonded to 3 Ga and 1 Sb": 4}}, "shortest_and_longest_bonds_ang": {"Ga–Sb": [2.6, 2.78], "Sb–Sb": [2.91, 2.91]}, "least_and_greatest_bond_angle_deg": [95, 134]}, "at_the_core": {"ang_from_the_core's_middle": 4.5, "side": "away from the extra half-plane (stretched)", "clean_site's_Voronoi_volume_percent_over_the_crystal's": 6.3, "clean_site's_neighbours": {"Sb": 4}, "electron's_potential_energy_at_the_clean_site_over_the_far_atoms'_eV": -0.3, "nearest_atoms": "4 Sb at 2.79–2.84 Å", "ang_off_its_site": 0.08, "host_atoms_that_moved_over_0.3_bonds": 0, "Lowdin_charge_e": 1.17, "moment_added_to_the_cell_muB": 0.0, "charge_correction_eV": 0.04, "atoms": ["Cd 0.00 0.00 0.00", "Sb 1.50 -0.74 2.22", "Sb 1.54 -0.79 -2.20", "Sb 0.01 2.82 0.01", "Sb -2.71 -0.86 0.15", "Ga 0.22 0.15 -4.30", "Ga 1.82 -3.36 2.09", "Ga -3.84 0.08 -2.06", "Ga 0.21 0.15 4.38", "Ga -1.23 3.74 -2.13", "Ga -1.23 3.72 2.17", "Ga 2.52 3.73 0.00", "Ga -3.86 0.07 2.32", "Sb 0.78 -4.44 -0.23", "Ga 3.98 0.17 2.19", "Ga 3.99 0.19 -2.19", "Ga 2.06 -3.39 -2.31"]}, "in_the_perfect_crystal": {"nearest_atoms": "4 Sb at 2.75 Å", "ang_off_its_site": 0.0, "host_atoms_that_moved_over_0.3_bonds": 0, "Lowdin_charge_e": 1.2, "moment_added_to_the_cell_muB": 0.0, "charge_correction_eV": 0.04, "atoms": ["Cd 0.00 0.00 0.00", "Sb 1.30 -0.92 2.24", "Sb 1.30 -0.92 -2.24", "Sb 0.00 2.75 0.00", "Sb -2.60 -0.92 0.00", "Ga 0.03 -0.02 4.35", "Ga 0.03 -0.02 -4.35", "Ga -3.79 -0.02 -2.16", "Ga -3.79 -0.02 2.16", "Ga -2.54 -3.54 0.00", "Ga -1.24 3.58 -2.16", "Ga -1.24 3.58 2.16", "Ga 2.50 3.58 0.00", "Ga 1.28 -3.54 -2.20", "Ga 1.28 -3.54 2.20", "Ga 3.77 -0.02 2.20", "Ga 3.77 -0.02 -2.20"]}}, "notes_on_the_results": {"doubts": ["In r²SCAN the clean cell would itself take up charge at that Fermi level, so the neutral line isn't the true reference there.", "Our DFT code warned of gap_may_close in HSE06 and the dielectric-dependent r²SCAN hybrid."]}, "run_times": ["r²SCAN relaxation of the host alone in the dipole's cell, with a search for lower electronic states, in our DFT code (576 atoms): 64 s on one H100.", "a search of a defect's sites and shapes, with the learned potential PET-MAD, 2 runs (576 atoms): 130 to 298 s each on 16 vCPUs (AMD EPYC, Intel Xeon).", "r²SCAN relaxation of the defect in the dipole's cell, with a search for lower electronic states, in our DFT code, 14 runs (576 atoms): 59 to 134 s each on one H100.", "relaxations with a learned potential, and not DFT, 6 runs (576 atoms): 2 to 7 s each on one shared H100.", "HSE06 single point of the defect in the dipole's cell, with a search for lower electronic states, in our DFT code (576 atoms): 129 s on one H100.", "HSE06 single point of the host alone in the dipole's cell, with a search for lower electronic states, in our DFT code (576 atoms): 132 s on one H100.", "r²SCAN relaxation of carriers that the clean core traps, in the dipole's cell, with a search for lower electronic states, in our DFT code, 2 runs (576 atoms): 67 to 74 s each on one H100.", "HSE06 single point of carriers that the clean core traps, in the dipole's cell, with a search for lower electronic states, in our DFT code (576 atoms): 142 s on one H100.", "dielectric-dependent r²SCAN hybrid single point of the defect in the dipole's cell, with a search for lower electronic states, in our DFT code (576 atoms): 162 s on one H100.", "dielectric-dependent r²SCAN hybrid single point of the host alone in the dipole's cell, with a search for lower electronic states, in our DFT code (576 atoms): 180 s on one H100.", "r²SCAN relaxation of the host alone in the perfect supercell, with a search for lower electronic states, in our DFT code (576 atoms): 57 s on one H100.", "r²SCAN relaxation of the defect in the perfect supercell, with a search for lower electronic states, in our DFT code, 3 runs (576 atoms): 59 to 128 s each on one H100.", "HSE06 single point of the defect in the perfect supercell, with a search for lower electronic states, in our DFT code (576 atoms): 134 s on one H100.", "HSE06 single point of the host alone in the perfect supercell, with a search for lower electronic states, in our DFT code (576 atoms): 136 s on one H100.", "dielectric-dependent r²SCAN hybrid single point of the defect in the perfect supercell, with a search for lower electronic states, in our DFT code (576 atoms): 165 s on one H100.", "dielectric-dependent r²SCAN hybrid single point of the host alone in the perfect supercell, with a search for lower electronic states, in our DFT code (576 atoms): 161 s on one H100."]}